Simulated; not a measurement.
{"material": "Hf0.5Zr0.5O2 with Y on 12.5% of the cation sites and compensating vacancies on 3.12% of the O sites, as a (001) film at +2% biaxial strain", "wanted": "its permittivity, stiffness and piezoelectric constants", "series": ["Hf0.5Zr0.5O2 with 2n Y on cation sites and n anion vacancies, in a cell of 32 formula units, as a (001) film at +2% strain: the number n changes", "Hf0.5Zr0.5O2 with 4 X on cation sites and 2 anion vacancies, in a cell of 32 formula units, as a (001) film at +2% strain: the element X changes", "Hf0.5Zr0.5O2 with 4 Y on cation sites and 2 anion vacancies, in a cell of 32 formula units, as a (001) film: the strain changes", "Fluorite oxides with 4 Y on cation sites and 2 anion vacancies, in a cell of 32 formula units, as a (001) film at +2% strain: the host changes"], "method": "Plane-wave PAW DFT in our DFT code, at 0 K, in a neutral periodic cell of 32 formula units, Hf14Zr14Y4O62, with a smooth cutoff centred at 570 eV (510 in HSE06). Structures were searched with the learned potential PET-MAD, and relaxed on the forces of r²SCAN+rVV10. The cations are in one fixed quasi-random arrangement. Vacancies and guest anions are on the lowest sites that a search of each stress-free phase found. The search for the tetragonal phase leans against forms in which Hf and Zr lose their eighth bond, so such a form can lie lower. The film is a bulk cell with no surfaces, whose plane is held at this strain from the same composition's stress-free polar phase (positive is tensile). It can stretch and shear out of that plane. The other phases are clamped to that plane, each in the lowest of the orientations that fit it best. One that wasn't found may last in an orientation that fits less well. Values in r²SCAN, PBEsol and LDA are each relaxed again in that functional, on its own lattice. Gaps are between the last filled and the first empty level on four k-points that include Γ, after a search for lower electronic states, and HSE06's are on the r²SCAN+rVV10 structures. Optical permittivities and Born charges are by perturbation theory, on k-points that our DFT code refines. The ions' harmonic response, the stiffness and the Berry phases are by finite differences on the k-point (¼, ¼, ¼).", "definitions": "Permittivities are relative and at fixed strain, stiffnesses are at fixed field, and piezoelectric constants are the proper ones. All are those of one domain, with no part from moving walls, hopping defects or a change of phase. Axes 1, 2 and 3 are x, y and z, which lie along or near each cell's a, b and c. In the polar phase a is the long axis, and c points along the polarisation as counted from the fluorite structure. The tetragonal phase has a cell like the fluorite's, and its fourfold axis is that of its largest shift, which is usually a. d33f is along the normal of the film, with the plane across it clamped. A mean is a third of the trace. Stiffnesses are the slopes of the stress in the strained state, and C13 is that of σ3. The effective polar frequency is that at which one vibration with all the Born charges' strength would give the ions' part of the permittivity. The shifts are means along axis 3, for a field or a strain along it, and linearity is tested only there. Coordinations are Hoppe's effective ones.", "known_errors": ["Mean errors of r²SCAN+rVV10 against measurements at room temperature, with marks that were set beforehand: monoclinic and polar fluorites' static permittivity, 17% on 4 values (mark 25%); bulk yttria-stabilised zirconia's static permittivity, 21% on 4 values (mark 20%) and 44% on 1 change with doping, which misses; doped tetragonal and cubic films' static permittivity, 41% on 6 values (mark 25%), which misses; yttria-stabilised zirconia's optical permittivity, 9% on 1 value (mark 10%).", "For HfO2 and its alloys alone, the sizes were off by these amounts: static permittivity −31 to +145% (8 values).", "For ZrO2 and its alloys alone, the sizes were off by these amounts: static permittivity −11 to +27% (6 values); optical permittivity +9% (1 value).", "Laboratories differ by up to about half on these permittivities. Stiffnesses, piezoelectric constants, strained films and uncompensated vacancies weren't checked against measurements.", "Against denser k-meshes, in one or two doped cells, the semilocal permittivities, stiffnesses and e33 moved by 0.2% at most, and the shears' e by under 2%, but the one k-point splits tetragonal HfO2's two equal principal values by up to 6%.", "In 16 polar cells VASP, along our DFT code's patterns of shifts, differed on average by 2.9% in the ions' part of ε33, 3.7% in e33 and 0.6% in C33.", "In 3 doped hafnias, the standard deviation between two or three quasi-random arrangements was 0 to 2% in the monoclinic phase's mean static permittivity, 1 to 5% in the polar one's, 18 to 39% in the tetragonal one's and 7 to 43% in e33.", "In 5 doped zirconias, the standard deviation between two or three quasi-random arrangements was 0 to 1% in the monoclinic phase's mean static permittivity, 1 to 10% in the polar one's, 2 to 7% in the tetragonal one's and 3 to 32% in e33."], "doubts": ["Some of these results are doubtful; see the notes after them."], "phases": {"polar orthorhombic (Pca2₁)": {"mean_static_permittivity": {"r²SCAN+rVV10": 25.5, "PBEsol": 27.1, "LDA": 25.6}, "static_permittivity_normal_to_the_film": {"r²SCAN+rVV10": 28.2, "PBEsol": 29.4, "LDA": 28.2}, "static_permittivity_11_22_33": {"r²SCAN+rVV10": [21.2, 27.2, 28.2], "PBEsol": [22.6, 29.3, 29.4], "LDA": [21.6, 26.9, 28.2]}, "mean_optical_permittivity": {"r²SCAN+rVV10": 4.71, "PBEsol": 5.12, "LDA": 5.13}, "e33_C_per_m2": {"r²SCAN+rVV10": -1.58, "PBEsol": -1.55, "LDA": -1.44}, "e31_C_per_m2": {"r²SCAN+rVV10": -1.94, "PBEsol": -1.93, "LDA": -0.71}, "e32_C_per_m2": {"r²SCAN+rVV10": -1.52, "PBEsol": -1.49, "LDA": -1.1}, "e15_C_per_m2": {"r²SCAN+rVV10": -0.25, "PBEsol": -0.26, "LDA": -0.01}, "e24_C_per_m2": {"r²SCAN+rVV10": 0.48, "PBEsol": 0.5, "LDA": 0.59}, "d33f_pm_per_V": {"r²SCAN+rVV10": -4.61, "PBEsol": -4.72, "LDA": -4.01}, "C11_C22_C33_GPa": {"r²SCAN+rVV10": [255, 343, 345], "PBEsol": [247, 328, 331], "LDA": [298, 358, 350]}, "C23_C13_C12_GPa": {"r²SCAN+rVV10": [109, 85, 81], "PBEsol": [106, 84, 79], "LDA": [120, 109, 107]}, "C44_C55_C66_GPa": {"r²SCAN+rVV10": [73, 55, 87], "PBEsol": [68, 52, 82], "LDA": [73, 59, 91]}, "gap_eV": {"r²SCAN+rVV10": 4.12, "PBEsol": 3.7, "LDA": 3.66, "HSE06": 5.24}, "lattice_constants_A": {"r²SCAN+rVV10": [5.36, 5.181, 5.066], "PBEsol": [5.35, 5.174, 5.056], "LDA": [5.299, 5.137, 5.011]}, "no_value": {"r²SCAN": "It distorted past our own limits for counting it as that phase, or changed its variant. It ended 0.29 Å rms from the pure polar phase, with 5 atoms over 0.7 Å from its sites, and 29% of the way to the monoclinic phase."}, "what_explains_them_in_r²SCAN+rVV10": {"angles_deg": [89.3, 90.4, 90.0], "volume_per_cation_site_A3": 35.16, "density_g_per_cm3": 7.561, "by_element": {"Y": {"coordination": 6.7, "bond_A": 2.304, "bader_charge_e": 2.25, "mean_born_charge_e": 3.94, "shift_against_O_pm_per_MV_per_cm": 1.07, "shift_against_O_pm_per_percent_of_strain": -1.57}, "Hf": {"coordination": 6.4, "bond_A": 2.132, "bader_charge_e": 2.72, "mean_born_charge_e": 5.15, "shift_against_O_pm_per_MV_per_cm": 1.12, "shift_against_O_pm_per_percent_of_strain": -1.19}, "Zr": {"coordination": 6.4, "bond_A": 2.152, "bader_charge_e": 2.68, "mean_born_charge_e": 5.26, "shift_against_O_pm_per_MV_per_cm": 1.05, "shift_against_O_pm_per_percent_of_strain": -1.0}, "O": {"coordination": 3.3, "bond_A": 2.155, "bader_charge_e": -1.37, "mean_born_charge_e": -2.6}}, "mean_stress_in_the_plane_GPa": 7.6, "anions'_mean_polar_shift_A": 0.23, "vacancies'_and_guest_anions'_sites": [{"what": "anion vacancy", "bonded_sites": ["Hf", "Y", "Zr"], "nearest_dopant_A": 2.1, "nearest_vacancy_A": 5.9}, {"what": "anion vacancy", "bonded_sites": ["Hf", "Hf", "Zr"], "nearest_dopant_A": 3.4, "nearest_vacancy_A": 5.9}], "effective_polar_frequency_per_cm": 273, "ions'_part_of_the_permittivity_33": {"linear": 23.6, "between fields of ±1 MV/cm": 23.7}, "with_the_ions_clamped": {"e33_C_per_m2": 0.47, "C33_GPa": 399}, "ions'_part_of_e33_C_per_m2": {"linear": -2.05, "between strains of ±0.5%": -2.06}}}, "tetragonal (P4₂/nmc)": {"orientation": "It has its fourfold axis in the film's plane.", "mean_static_permittivity": {"r²SCAN+rVV10": 30.0, "r²SCAN": 31.0, "PBEsol": 31.7, "LDA": 30.0}, "static_permittivity_normal_to_the_film": {"r²SCAN+rVV10": 32.4, "r²SCAN": 33.9, "PBEsol": 34.0, "LDA": 31.6}, "static_permittivity's_principal_values": {"r²SCAN+rVV10": [23.4, 31.6, 34.8], "r²SCAN": [23.6, 33.2, 36.2], "PBEsol": [24.9, 33.9, 36.3], "LDA": [24.6, 31.4, 34.1]}, "mean_optical_permittivity": {"r²SCAN+rVV10": 4.7, "r²SCAN": 4.66, "PBEsol": 5.1, "LDA": 5.13}, "gap_eV": {"r²SCAN+rVV10": 4.37, "r²SCAN": 4.44, "PBEsol": 3.92, "LDA": 3.84, "HSE06": 5.5}, "lattice_constants_A": {"r²SCAN+rVV10": [5.36, 5.181, 5.069], "r²SCAN": [5.378, 5.192, 5.09], "PBEsol": [5.35, 5.174, 5.064], "LDA": [5.299, 5.137, 5.011]}, "share_of_Hf_and_Zr_with_eight_bonds_of_those_that_vacancies_allow": {"r²SCAN+rVV10": 0.33, "r²SCAN": 0.24, "PBEsol": 0.29, "LDA": 0.33}, "what_explains_them_in_r²SCAN+rVV10": {"angles_deg": [89.1, 90.4, 90.0], "volume_per_cation_site_A3": 35.18, "density_g_per_cm3": 7.557, "by_element": {"Y": {"coordination": 7.6, "bond_A": 2.351, "bader_charge_e": 2.27, "mean_born_charge_e": 3.93, "shift_against_O_pm_per_MV_per_cm": 1.01}, "Hf": {"coordination": 6.1, "bond_A": 2.126, "bader_charge_e": 2.72, "mean_born_charge_e": 5.16, "shift_against_O_pm_per_MV_per_cm": 1.15}, "Zr": {"coordination": 6.3, "bond_A": 2.146, "bader_charge_e": 2.68, "mean_born_charge_e": 5.26, "shift_against_O_pm_per_MV_per_cm": 1.31}, "O": {"coordination": 3.2, "bond_A": 2.155, "bader_charge_e": -1.37, "mean_born_charge_e": -2.61}}, "mean_stress_in_the_plane_GPa": 7.6, "anions'_mean_tetragonal_shift_along_a_b_c_A": [0.23, 0.0, 0.08], "vacancies'_and_guest_anions'_sites": [{"what": "anion vacancy", "bonded_sites": ["Hf", "Hf", "Zr", "Zr"], "nearest_dopant_A": 4.2, "nearest_vacancy_A": 5.5}, {"what": "anion vacancy", "bonded_sites": ["Hf", "Hf", "Zr", "Zr"], "nearest_dopant_A": 4.2, "nearest_vacancy_A": 5.5}], "effective_polar_frequency_per_cm": 247, "ions'_part_of_the_permittivity_33": {"linear": 27.7, "between fields of ±1 MV/cm": 27.8}}}, "monoclinic (P2₁/c)": {"orientation": "It has its long axis (when stress-free) in the film's plane and its twofold axis in the film's plane.", "mean_static_permittivity": {"r²SCAN+rVV10": 18.1, "r²SCAN": 18.6, "PBEsol": 19.0, "LDA": 18.0}, "static_permittivity_normal_to_the_film": {"r²SCAN+rVV10": 20.2, "r²SCAN": 20.6, "PBEsol": 21.2, "LDA": 20.1}, "static_permittivity's_principal_values": {"r²SCAN+rVV10": [15.8, 18.4, 20.2], "r²SCAN": [16.2, 18.8, 20.7], "PBEsol": [16.6, 19.2, 21.2], "LDA": [15.7, 18.2, 20.1]}, "mean_optical_permittivity": {"r²SCAN+rVV10": 4.57, "r²SCAN": 4.54, "PBEsol": 4.95, "LDA": 4.96}, "gap_eV": {"r²SCAN+rVV10": 4.06, "r²SCAN": 4.1, "PBEsol": 3.6, "LDA": 3.56, "HSE06": 5.16}, "lattice_constants_A": {"r²SCAN+rVV10": [5.36, 5.181, 5.168], "r²SCAN": [5.378, 5.192, 5.184], "PBEsol": [5.35, 5.174, 5.168], "LDA": [5.299, 5.137, 5.125]}, "what_explains_them_in_r²SCAN+rVV10": {"angles_deg": [89.9, 99.1, 90.0], "volume_per_cation_site_A3": 35.42, "density_g_per_cm3": 7.506, "by_element": {"Y": {"coordination": 6.6, "bond_A": 2.273, "bader_charge_e": 2.24, "mean_born_charge_e": 3.93, "shift_against_O_pm_per_MV_per_cm": 0.64}, "Hf": {"coordination": 6.5, "bond_A": 2.119, "bader_charge_e": 2.71, "mean_born_charge_e": 5.11, "shift_against_O_pm_per_MV_per_cm": 0.58}, "Zr": {"coordination": 6.5, "bond_A": 2.136, "bader_charge_e": 2.68, "mean_born_charge_e": 5.18, "shift_against_O_pm_per_MV_per_cm": 0.64}, "O": {"coordination": 3.4, "bond_A": 2.14, "bader_charge_e": -1.36, "mean_born_charge_e": -2.58}}, "mean_stress_in_the_plane_GPa": 0.2, "vacancies'_and_guest_anions'_sites": [{"what": "anion vacancy", "bonded_sites": ["Hf", "Y", "Zr"], "nearest_dopant_A": 2.1, "nearest_vacancy_A": 5.5}, {"what": "anion vacancy", "bonded_sites": ["Hf", "Hf", "Zr"], "nearest_dopant_A": 3.6, "nearest_vacancy_A": 5.5}], "effective_polar_frequency_per_cm": 337, "ions'_part_of_the_permittivity_33": {"linear": 15.5, "between fields of ±1 MV/cm": 15.5}}}}, "changes": {"from": "Hf0.5Zr0.5O2 with Y on 12.5% of the cation sites and compensating vacancies on 3.12% of the O sites, as a (001) film at 0% biaxial strain", "the polar phase's static permittivity normal to the film": {"r²SCAN+rVV10": 0.5, "PBEsol": -0.1, "LDA": 0.0, "methods_agree_on_the_sign": "too close to tell"}, "the polar phase's e33, in C/m²": {"r²SCAN+rVV10": -0.82, "PBEsol": -0.9, "LDA": -0.58, "methods_agree_on_the_sign": "yes"}, "the polar phase's d33 with its plane clamped, in pm/V": {"r²SCAN+rVV10": -2.77, "PBEsol": -3.13, "LDA": -1.9, "methods_agree_on_the_sign": "yes"}, "the tetragonal phase's static permittivity normal to the film, with its fourfold axis in the film's plane": {"PBEsol": 0.8, "LDA": 0.2, "methods_agree_on_the_sign": "too close to tell", "note": "In at least one method the other case's tetragonal cell is far from its pure phase."}}, "r²SCAN+rVV10_structure_of_the_polar_phase": {"cell_A": [[10.72, 0.0, 0.0], [0.0, 10.361, 0.0], [-0.065, 0.12, 10.131]], "fractional_positions": {"Y": "0.9890 0.9964 0.0005; 0.7636 0.4812 0.7307; 0.4957 0.4885 0.5012; 0.5130 0.2555 0.2500", "Hf": "0.9835 0.9897 0.5042; 0.0207 0.7550 0.2464; 0.9903 0.4955 0.4933; 0.0162 0.2569 0.7510; 0.7340 0.7564 0.5013; 0.7577 0.2559 0.4855; 0.4982 0.7648 0.7476; 0.5121 0.7502 0.2411; 0.4829 0.4948 0.0066; 0.5078 0.2643 0.7694; 0.2621 0.9939 0.2468; 0.2346 0.7574 0.9979; 0.2275 0.7539 0.5024; 0.2319 0.2645 0.0064", "Zr": "0.0145 0.7552 0.7533; 0.9827 0.4932 0.9972; 0.0201 0.2601 0.2506; 0.7651 0.9931 0.7501; 0.7642 0.9952 0.2590; 0.7434 0.7705 0.0203; 0.7661 0.4929 0.2492; 0.7366 0.2592 0.9998; 0.4839 0.9949 0.9995; 0.4730 0.9720 0.4842; 0.2589 0.9969 0.7494; 0.2660 0.4925 0.7488; 0.2669 0.4920 0.2531; 0.2377 0.2577 0.5038", "O": "0.8560 0.8548 0.8780; 0.8832 0.8529 0.6282; 0.8570 0.8645 0.3842; 0.8819 0.8552 0.1380; 0.9214 0.5976 0.8232; 0.8266 0.5897 0.5490; 0.9368 0.5927 0.3142; 0.8159 0.5954 0.0668; 0.8684 0.3477 0.8725; 0.8970 0.3557 0.6156; 0.8750 0.3607 0.3688; 0.8879 0.3637 0.1230; 0.9265 0.0949 0.8141; 0.8169 0.0893 0.5775; 0.9256 0.1027 0.3379; 0.8155 0.1041 0.0930; 0.6112 0.8598 0.8772; 0.6238 0.9041 0.6223; 0.6032 0.8687 0.3768; 0.6366 0.8989 0.1299; 0.6053 0.6456 0.6296; 0.6805 0.6531 0.3294; 0.5753 0.6573 0.0725; 0.6080 0.3978 0.8734; 0.6344 0.3262 0.6217; 0.6383 0.3880 0.3745; 0.6387 0.3952 0.1190; 0.6730 0.1476 0.8255; 0.6655 0.1307 0.3623; 0.5692 0.1566 0.0619; 0.3573 0.8626 0.8720; 0.3772 0.8518 0.6205; 0.3540 0.8515 0.3736; 0.3893 0.8593 0.1225; 0.4383 0.5994 0.8333; 0.3239 0.6007 0.5831; 0.4317 0.5931 0.3169; 0.3219 0.5994 0.0758; 0.3643 0.3620 0.8802; 0.3864 0.3505 0.6355; 0.3609 0.3588 0.3803; 0.3779 0.3651 0.1235; 0.4309 0.0905 0.8215; 0.3359 0.0957 0.5757; 0.4246 0.0762 0.3227; 0.3197 0.0954 0.0744; 0.1159 0.8844 0.8698; 0.1345 0.8921 0.6216; 0.1051 0.8907 0.3743; 0.1443 0.8830 0.1275; 0.1811 0.6512 0.8269; 0.0702 0.6547 0.5773; 0.1799 0.6545 0.3297; 0.0675 0.6600 0.0704; 0.1132 0.3894 0.8760; 0.1403 0.3916 0.6255; 0.1173 0.3900 0.3760; 0.1359 0.4001 0.1258; 0.1803 0.1561 0.8312; 0.0749 0.1505 0.5805; 0.1821 0.1537 0.3287; 0.0770 0.1676 0.0832"}}, "notes_on_the_results": {"doubts": ["In every method the tetragonal cell has distorted with the cell's own period, and only 24 to 33% of the Hf and Zr that could have eight bonds keep them. That can halve its permittivity."]}, "run_times": ["one phase's search with PET-MAD, and its r²SCAN+rVV10 relaxations in our DFT code, 3 runs (94 atoms): 1,165 to 1,609 s each on 4 vCPUs (AMD EPYC).", "one phase's search with PET-MAD, and its r²SCAN+rVV10 relaxations in our DFT code, 3 runs (94 atoms): 1,844 to 3,219 s each on 8 vCPUs (AMD EPYC).", "one phase's r²SCAN+rVV10 relaxations in our DFT code as a clamped film, with starts and steps from PET-MAD, 3 runs (94 atoms): 280 to 364 s each on 8 vCPUs (Intel Xeon).", "r²SCAN+rVV10 relaxations and responses to fields and strains, for 3 phases, in our DFT code (94 atoms): 8,319 s on 16 vCPUs (Intel Xeon).", "the phases relaxed again in r²SCAN, in our DFT code, with steps from PET-MAD (94 atoms): 406 s on 8 vCPUs (Intel Xeon).", "r²SCAN relaxations and responses to fields and strains, for 2 phases, in our DFT code (94 atoms): 907 s on 16 vCPUs (AMD EPYC).", "the phases relaxed again in PBEsol, in our DFT code, with steps from PET-MAD (94 atoms): 304 s on 8 vCPUs (Intel Xeon).", "PBEsol relaxations and responses to fields and strains, for 3 phases, in our DFT code (94 atoms): 1,357 s on 16 vCPUs (Intel Xeon).", "the phases relaxed again in LDA, in our DFT code, with steps from PET-MAD (94 atoms): 343 s on 8 vCPUs (Intel Xeon).", "LDA relaxations and responses to fields and strains, for 3 phases, in our DFT code (94 atoms): 1,954 s on 16 vCPUs (Intel Xeon).", "HSE06 single points in our DFT code, with a search for lower electronic states (94 atoms): 29 s on one H100."]}